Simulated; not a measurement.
{"formula": "Ca", "space_group": "Fm-3m", "property": "vacancy", "of": {"defect": "Ca vacancy", "charge": 0}, "method": {"name": "r²SCAN supercell, relaxed in a fixed cell", "program": "dft", "known_error": "In 25 pure metals the vacancy's energy was 0.3 eV from the measured one on average and up to 1.1 eV off; no alloy or metallic compound was checked, and of magnetic compounds only two oxides, whose O vacancies were 0.3 and 0.9 eV too high."}, "notes": ["It is in a supercell of 48 atoms that repeats every 13.6 Å.", "Its cell was run without spin, so no moment was looked for."], "values": {"formation_energy_with_its_atom_put_in_its_element_eV": 1.29, "the_same_with_no_atom_moved_eV": 1.31, "element_as": "fcc Ca (space group Fm-3m)", "change_of_net_moment_muB": null}, "structure": {"cell": {"a": 5.568}, "sites": [["Ca", "4a", 0, 0, 0]], "relaxed_in": "r²SCAN", "starting_structure": "a measured one from the Crystallography Open Database"}, "ground_state": {"method": "r²SCAN", "program": "dft", "energy_above_hull_meV_per_atom": 0, "magnetic_order": "none"}, "notes_on_the_results": {"notes": ["Relaxing moves the nearest atoms: 12 Ca by 0.01 Å inwards on average.", "A learned potential (PET-OMat) gave DFT its first guess, and found no other low minimum by pushing the atoms around this vacancy."]}, "run_times": {"this_property": ["The learned potential PET-OMat, relaxations of a supercell with a vacancy (47 atoms, 1 defect position): 25 s on 16 vCPUs (AMD EPYC).", "r²SCAN relaxation in a fixed cell, 2 runs (8 k-points, 3 steps): 23 s (47 atoms) and 28 s (48 atoms) on 16 vCPUs (Intel Xeon).", "r²SCAN single point, 2 runs (1 atom): 7 s (384 k-points) and 44 s (3,840 k-points) on 4 vCPUs (Intel Xeon).", "r²SCAN single point, 2 runs (47 atoms): 33 s (8 k-points) and 2.3 min (80 k-points) on 16 vCPUs (Intel Xeon).", "Together these used 70 vCPU-minutes.", "Its runs, timed or not, include those on the perfect crystal, but not any shared ones behind its element's energy."]}}